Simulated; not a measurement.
{"formula": "Na3P", "space_group": "P6_3/mmc", "property": "relaxed structure and formation energy", "method": {"name": "r²SCAN", "program": "dft", "known_error": "On compounds other than oxides and halides in our tests, it missed measured formation enthalpies by 0.06 eV per atom and volumes by 1.6% on average. Its competing phases and elements may have used any of our builds. Put on one zero, their energies agreed within 0.13 meV per atom in nine of ten, but about one magnetic run in fifty ended in another state."}, "notes": ["The hull is built from a list of measured and predicted phases of these elements, in the same method. Most of those were relaxed by a learned potential and then loosely by DFT, which in a few left the potential's cell as it was.", "A label such as Na1 counts that element's sites, in the structure's order.", "The formation energy is relative to bcc Na and black P (measured enthalpies usually start from red P or else from white P, which lies higher)."], "caution": "Some of these results are doubtful; see the notes after them.", "structure": {"cell": {"a": 4.928, "c": 8.775}, "sites": [["Na", "2b", 0, 0, 0.25], ["Na", "4f", "1/3", "2/3", 0.5804], ["P", "2c", "1/3", "2/3", 0.25]], "relaxed_in": "r²SCAN", "before_relaxation": {"source": "a measured one from the Crystallography Open Database", "space_group": "P6_3/mmc", "cell": {"a": 4.951, "c": 8.787}, "sites": [["Na", "2b", 0, 0, 0.25], ["Na", "4f", "1/3", "2/3", 0.5806], ["P", "2c", "1/3", "2/3", 0.25]]}}, "values": {"formation_energy_eV_per_atom": -0.469, "energy_above_hull_meV_per_atom": 0, "cohesive_energy_eV_per_atom": 2.12, "band_gap_eV": 0.98, "gap_is_direct": true, "least_direct_gap_eV": 0.98, "density_g_per_cm3": 1.8, "volume_Å3_per_atom": 23.07, "magnetic_order": "none", "dimensions_of_bonding": 3, "is_polar": false, "nearest_neighbours_Å": {"Na–P": 2.85}, "neighbours": {"Na1": "3 P at 2.85 Å [NaP₃ trigonal plane]", "Na2": "4 P (1 at 2.90 and 3 at 3.21 Å) and 7 Na (1 at 2.98, 3 at 3.18 and 3 at 3.21 Å) [NaP₄ tetrahedron, uneven bonds, angles 100 to 118°]", "P": "11 Na (3 at 2.85, 2 at 2.90 and 6 at 3.21 Å)"}, "lowest_mixture_of_other_formulas": [{"formula": "Na4P3", "space_group": "Cmcm", "share_of_atoms": 0.583, "formation_energy_eV_per_atom": -0.507, "structure_is_by_analogy": true}, {"formula": "Na", "share_of_atoms": 0.417}], "energy_above_that_mixture_meV_per_atom": -174}, "measured": ["Measured at 165 K: a = 4.951 Å and c = 8.787 Å (Dong and DiSalvo, Acta Crystallographica E, 2005; COD 2207375). The relaxed volume is 1.1% smaller. In the measured cell, the relaxed fractional coordinates put every atom within 0.01 Å of its measured place.", "Measured: density 1.75 g/cm³ (X-ray density).", "Measured: density 1.74 g/cm³.", "Measured: density 1.74 g/cm³ (Na3As type, 298 K).", "Measured: formation enthalpy -32 kcal/mol, or -0.347 eV/atom (Na3As type).", "Measured: formation enthalpy -32 kcal/mol (Na3As type).", "Measured: volume 23.32 Å³/atom (165 K, diffraction)."], "notes_on_the_results": {"notes": ["A learned potential took the relaxation's first steps, and DFT finished it. Its relaxation looked for no distortion of lower symmetry, except any that an order of spins or orbitals brings. A separate calculation of its harmonic phonons, in the same method, gave an imaginary mode. That may mean that the crystal would distort at 0 K. These values are for the structure as given.", "Through its 3 P, Na1 shares edges with 6 Na, and corners with 18 Na (Na–P–Na 90 to 152°). Through its 4 P, Na2 shares a face with 1 Na, edges with 6 Na, and corners with 25 Na (Na–P–Na 90 to 180°).", "Another structure of this formula, one built by analogy with a form of Na₃As, in space group P6_3cm, is level with the crystal, and has nearly the same volume.", "The relaxed crystal is itself among the listed phases, one from the Materials Project, and the Materials Project or the COD lists a sample in its space group.", "No moments survive from a start with parallel spins.", "The band gap is direct, at Γ.", "At its size, the gap in r²SCAN is typically 20 to 40% too narrow, by our tests, and can be under half the real one."]}, "run_times": {"relaxation_and_ground_state": ["r²SCAN single point, 2 runs (8 atoms): 7 s (75 k-points, spin-polarised) and 7 s (320 k-points) on 4 vCPUs (AMD EPYC).", "r²SCAN relaxation (8 atoms, 144 k-points, 3 steps): 8 s on 4 vCPUs (AMD EPYC).", "r²SCAN single point with band energies, 2 runs (8 atoms, 196 k-points): 6 s (bands at 3 k-points) and 11 s (bands at 84 k-points) on 4 vCPUs (AMD EPYC).", "Together these used 2.6 vCPU-minutes."]}}